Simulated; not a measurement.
{"formula": "BaAg5S4", "space_group": "P-1", "property": "magnetic moments under pressure", "method": {"name": "r²SCAN+rVV10, from cells of slightly less and more volume with the shape and atoms relaxed, at 0 K", "program": "dft", "known_error": "In our tests of r²SCAN on three strongly magnetic metals, the net moment's fall with pressure was within 12% of the measured one in two of them, but three times too small in YFe₂, and in 29 crystals whose d ln m/d ln V was 1 or more, another meta-GGA found no magnetic order in half, and typically differed by a factor of two in the rest."}, "caution": "Some of these results are doubtful; see the notes after them.", "structure": {"cell": {"a": 4.452, "b": 7.148, "c": 8.749, "alpha": 66.25, "beta": 79.26, "gamma": 91.34}, "sites": [["Ag", "1a", 0, 0, 0], ["Ag", "2i", 0.2095, 0.3068, 0.1069], ["Ag", "2i", 0.4345, 0.7082, 0.2167], ["Ba", "1f", 0.5, 0, 0.5], ["S", "2i", 0.0722, 0.917, 0.2834], ["S", "2i", 0.3298, 0.5779, 0.8017]], "relaxed_in": "r²SCAN+rVV10", "starting_structure": "a calculated one from the Alexandria database"}, "values": {"log_moment_slope_with_log_volume": null, "hydrostatic_bulk_modulus_GPa": 23.7}, "ground_state": {"method": "r²SCAN+rVV10", "program": "dft", "energy_above_hull_meV_per_atom": 122, "magnetic_order": "ferromagnetic", "kind_of_order_is_decided_in_this_method": false}, "notes_on_the_results": {"notes": ["With 2% less and more volume (steps of 0.02 in ln V), and the shape and atoms relaxed, in the same magnetic order, the pressure changes by +0.44 and −0.50 GPa, which is a bulk modulus of 23.7 GPa. Each 1% of volume changes a by 0.63%, b by 0.24% and c by 0.01%, and the angles too.", "The integral of the spin density's size, which is 0.08 μB per atom, changes by −6.76% when squeezed and by +1.72% when stretched. Those make no single slope, as where the spin state changes. The squeezed side alone gives a d ln m/d ln V of 3.38 and the stretched side 0.86, and neither counts as a result.", "The remaining notes are on the crystal's structure and ground state.", "The magnetic order is undecided, since a rougher run with opposed spins, which are slight within the atomic spheres, ended near or below parallel spins and wasn't followed up. DFT often gives a metal weak moments that the real one lacks, so this one's may not be real."]}, "run_times": {"this_property": ["r²SCAN+rVV10 relaxation in a fixed cell, 11 runs (10 atoms, 396 k-points, spin-polarised): from 43 s (3 steps) to 2.3 min (4 steps) on 16 vCPUs, summing to 13 min."]}}